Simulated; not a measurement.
{"formula": "SrBeF4", "space_group": "P2_1/c", "property": "electronic permittivity and Born charges", "method": {"name": "HSE06 perturbation theory, with the ions held, on the structure from r²SCAN", "program": "dft", "known_error": "In our tests of HSE06 on 19 crystals without moments, the electronic permittivity was typically 2% from the measured one, and at worst 35% too low."}, "notes": ["The indices and the reflectance, at normal incidence, hold well below the gap and above the vibrations, and the polarisability is by Clausius and Mossotti's relation. A single permittivity is a mean over directions, and the single index and the reflectance follow from the mean electronic permittivity. The principal indices are listed lowest first, and the birefringence is their spread.", "Tensors have x along a and y in the plane of a and b, and a Born tensor is that of the atom at its site's listed position, with a row for each direction of the field. An element's sites are numbered in the structure's order.", "The structure's stability wasn't tested in HSE06.", "The remaining notes are on the crystal's structure and ground state.", "The gap of a halide in r²SCAN is typically 25 to 35% too narrow, by our tests."], "values": {"electronic_permittivity": 2.05, "refractive_index": 1.43, "principal_refractive_indices": [1.428, 1.434, 1.437], "birefringence": 0.009, "reflectance_below_the_gap": 0.032, "electronic_polarisability_Å3_per_formula_unit": 4.59, "electronic_permittivity_tensor": [[2.04, 0, 0], [0, 2.06, 0], [0, 0, 2.06]], "born_charges_e": [{"site": "Sr", "mean": 2.46, "tensor": [[2.36, -0.02, -0.03], [-0.03, 2.49, 0.08], [-0.04, 0.1, 2.52]]}, {"site": "Be", "mean": 1.79, "tensor": [[1.85, -0.08, 0.01], [-0.08, 1.81, 0.01], [0.04, 0, 1.72]]}, {"site": "F1", "mean": -1.07, "tensor": [[-1.13, 0.03, -0.1], [0.02, -1.02, 0.07], [-0.11, 0.07, -1.06]]}, {"site": "F2", "mean": -1.06, "tensor": [[-0.94, 0.12, 0.08], [0.12, -0.98, 0.2], [0.06, 0.19, -1.25]]}, {"site": "F3", "mean": -1.06, "tensor": [[-1.23, -0.08, 0.15], [-0.07, -1.06, 0.07], [0.15, 0.07, -0.9]]}, {"site": "F4", "mean": -1.06, "tensor": [[-0.91, -0.07, -0.1], [-0.07, -1.25, 0.25], [-0.1, 0.25, -1.03]]}]}, "structure": {"cell": {"a": 5.315, "b": 8.209, "c": 8.572, "beta": 127.76}, "sites": [["Sr", "4e", 0.0357, 0.1907, 0.3334], ["Be", "4e", 0.4318, 0.5475, 0.6835], ["F", "4e", 0.2064, 0.0889, 0.6794], ["F", "4e", 0.2395, 0.6811, 0.528], ["F", "4e", 0.3036, 0.5464, 0.8047], ["F", "4e", 0.4105, 0.1221, 0.1009]], "relaxed_in": "r²SCAN", "starting_structure": "a calculated one from the Materials Project"}, "ground_state": {"method": "r²SCAN", "program": "dft", "energy_above_hull_meV_per_atom": 7, "magnetic_order": "none"}, "notes_on_the_results": {"notes": ["The remaining notes are on the crystal's structure and ground state.", "The crystal lies 7 meV per atom above another structure of this formula, one built by analogy with a form of SrBeH₄, in space group P2_1/c too but with its atoms arranged differently."]}, "run_times": {"this_property": ["HSE06 single point (24 atoms, 12 k-points): 12 s on 16 vCPUs (AMD EPYC).", "HSE06 DFPT permittivity and Born charges with their ground state (24 atoms, 12 k-points, further k-points of its own for the field's response): 68 s on 16 vCPUs (AMD EPYC).", "Together these used 21 vCPU-minutes."]}}